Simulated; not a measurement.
{"material": "amorphous Al₀.₇Sr₀.₃O₁.₃₅ on 4H-SiC", "family": "amorphous insulators on GaN and silicon carbide", "design": {"channel": "4H-SiC", "host": "Al", "guest": "Sr", "share": 0.3, "nitrogen": 0}, "what": "one periodic stack of amorphous Al₀.₇Sr₀.₃O₁.₃₅ and 4H-SiC(0001), with two interfaces", "formula": "Al32Sr14C120H24O74Si120", "method": "Quenched from the melt with the learned potential PET-MAD, and partly relaxed in r²SCAN with the channel's inner planes held. The barriers use this stack's line-up, HSE06 edges for the channel, and dielectric-dependent PBE0 edges for the vibrating glass. The channel is two mirrored halves, whose backs are capped with hydrogen and face each other across a gap.", "check_against_measurements": {"summary": "Barriers for holes were compared with 18 photoemission values from three groups, mostly of simple oxides on GaN. A change of insulator within one group's values was 0.63 eV off, against 1.03 eV for predicting no change, but among the metal oxides alone it was hardly better than predicting no change. Barriers for electrons failed the same check (1.6 eV off, no better than no change), and oxynitrides, the interface's own dipole and the other properties are unchecked.", "properties": {"barrier for holes": {"bar": "missed, with an error in a change of 0.63 eV, where 0.5 was allowed and predicting no change gives 1.03", "least_change_taken_as_resolved": "0.65 eV"}}, "failed": {"barrier for electrons": "an error in a change of 1.63 eV, against a bar of 0.50 and 1.60 for predicting no change"}}, "known_limit": "Against 12 measured cases on GaN and SiC, ten of this method's conduction edges were within about 0.8 eV, as often high as low. MgO's was about 3 eV too low, and that of an oxide of Al and Ti 1.5 eV too high. So a change in the barrier for electrons between insulators was no better than predicting none.", "caveats": ["By our own rule, a cell is partly crystallised if its cations' strongest Bragg peak is over half a perfect crystal's. Glassy ones have 0.15 to 0.4 of it, and some lie between.", "The hybrid's gaps of these glasses can miss those of real films by about 2 eV either way. Silica's is 9.9 eV against a measured 8.9 (Afanas'ev and Stesmans, 2000), and MgO's barriers on GaN are 2.3 eV for holes and 0.1 for electrons, against a measured 1.2 and 2.8 (Supardan and colleagues, 2019)."], "against_photoemission": "This very pair wasn't compared. In the check's Al₂O₃ on 4H-SiC, the insulator's conduction edge over the channel's valence edge is 0.82 eV below one group's measured value, and the barrier for holes is 0.71 eV above one group's measured value. This design may miss by another amount.", "quench_ps": 13.8, "partly_crystallised": false, "strongest_bragg_peak_of_the_cations": 0.147, "barriers_ev": {"electrons": 0.017, "holes": 3.453}, "r2scan_gap_at_one_k_point_ev": 2.413, "largest_force_left_ev_angstrom": 0.122, "structure_from_learned_potential": {"lattice_angstrom": [[9.228, 5.328, 0.0], [-9.228, 5.328, 0.0], [0.0, 0.0, 46.476]], "sites_fractional": [["Si", 0.9981, 0.4957, 0.5913], ["Si", 0.1637, 0.8301, 0.5878], ["Si", 0.9963, 0.9962, 0.5888], ["Si", 0.1646, 0.3302, 0.5881], ["Si", 0.3363, 0.6621, 0.5902], ["Si", 0.3309, 0.1646, 0.5874], ["Si", 0.4953, 0.4935, 0.5904], ["Si", 0.6691, 0.834, 0.5923], ["Si", 0.4944, 0.9954, 0.5919], ["Si", 0.6625, 0.3298, 0.5914], ["Si", 0.8326, 0.6674, 0.5895], ["Si", 0.8364, 0.1691, 0.5908], ["C", 0.1666, 0.6628, 0.5774], ["C", 0.3318, 0.9972, 0.5754], ["C", 0.1621, 0.1631, 0.5754], ["C", 0.3319, 0.4961, 0.5755], ["C", 0.5013, 0.8316, 0.5778], ["C", 0.4989, 0.3312, 0.5759], ["C", 0.6636, 0.6648, 0.5775], ["C", 0.8319, 0.9996, 0.577], ["C", 0.6653, 0.1635, 0.5779], ["C", 0.8327, 0.4988, 0.5776], ["C", 0.9976, 0.8315, 0.5749], ["C", 0.9995, 0.333, 0.5759], ["Si", 0.1665, 0.6655, 0.5359], ["Si", 0.3337, 0.9996, 0.5352], ["Si", 0.1655, 0.1659, 0.5349], ["Si", 0.3333, 0.4996, 0.5353], ["Si", 0.5008, 0.8333, 0.5364], ["Si", 0.5003, 0.3333, 0.5355], ["Si", 0.6657, 0.6665, 0.5362], ["Si", 0.8326, 0.9998, 0.5359], ["Si", 0.6662, 0.1659, 0.5365], ["Si", 0.8332, 0.4996, 0.5362], ["Si", 0.9994, 0.8331, 0.5349], ["Si", 0.9996, 0.3335, 0.5354], ["C", 0.1667, 0.5, 0.522], ["C", 0.3333, 0.8333, 0.522], ["C", 0.1667, 1.0, 0.522], ["C", 0.3333, 0.3333, 0.522], ["C", 0.5, 0.6667, 0.522], ["C", 0.5, 0.1667, 0.522], ["C", 0.6667, 0.5, 0.522], ["C", 0.8333, 0.8333, 0.522], ["C", 0.6667, 1.0, 0.522], ["C", 0.8333, 0.3333, 0.522], ["C", 0.0, 0.6667, 0.522], ["C", 0.0, 0.1667, 0.522], ["Si", 0.1667, 0.5, 0.4813], ["Si", 0.3333, 0.8333, 0.4813], ["Si", 0.1667, 1.0, 0.4813], ["Si", 0.3333, 0.3333, 0.4813], ["Si", 0.5, 0.6667, 0.4813], ["Si", 0.5, 0.1667, 0.4813], ["Si", 0.6667, 0.5, 0.4813], ["Si", 0.8333, 0.8333, 0.4813], ["Si", 0.6667, 1.0, 0.4813], ["Si", 0.8333, 0.3333, 0.4813], ["Si", 0.0, 0.6667, 0.4813], ["Si", 0.0, 0.1667, 0.4813], ["C", 0.1667, 0.6667, 0.4677], ["C", 0.3333, 0.0, 0.4677], ["C", 0.1667, 0.1667, 0.4677], ["C", 0.3333, 0.5, 0.4677], ["C", 0.5, 0.8333, 0.4677], ["C", 0.5, 0.3333, 0.4677], ["C", 0.6667, 0.6667, 0.4677], ["C", 0.8333, 0.0, 0.4677], ["C", 0.6667, 0.1667, 0.4677], ["C", 0.8333, 0.5, 0.4677], ["C", 0.0, 0.8333, 0.4677], ["C", 0.0, 0.3333, 0.4677], ["Si", 0.1667, 0.6667, 0.4271], ["Si", 0.3333, 0.0, 0.4271], ["Si", 0.1667, 0.1667, 0.4271], ["Si", 0.3333, 0.5, 0.4271], ["Si", 0.5, 0.8333, 0.4271], ["Si", 0.5, 0.3333, 0.4271], ["Si", 0.6667, 0.6667, 0.4271], ["Si", 0.8333, 0.0, 0.4271], ["Si", 0.6667, 0.1667, 0.4271], ["Si", 0.8333, 0.5, 0.4271], ["Si", 0.0, 0.8333, 0.4271], ["Si", 0.0, 0.3333, 0.4271], ["C", 1.0, 0.5, 0.4137], ["C", 0.1667, 0.8333, 0.4137], ["C", 0.0, 0.0, 0.4137], ["C", 0.1667, 0.3333, 0.4137], ["C", 0.3333, 0.6667, 0.4137], ["C", 0.3333, 0.1667, 0.4137], ["C", 0.5, 0.5, 0.4137], ["C", 0.6667, 0.8333, 0.4137], ["C", 0.5, 1.0, 0.4137], ["C", 0.6667, 0.3333, 0.4137], ["C", 0.8333, 0.6667, 0.4137], ["C", 0.8333, 0.1667, 0.4137], ["Si", 1.0, 0.5, 0.3729], ["Si", 0.1667, 0.8333, 0.3729], ["Si", 0.0, 0.0, 0.3729], ["Si", 0.1667, 0.3333, 0.3729], ["Si", 0.3333, 0.6667, 0.3729], ["Si", 0.3333, 0.1667, 0.3729], ["Si", 0.5, 0.5, 0.3729], ["Si", 0.6667, 0.8333, 0.3729], ["Si", 0.5, 1.0, 0.3729], ["Si", 0.6667, 0.3333, 0.3729], ["Si", 0.8333, 0.6667, 0.3729], ["Si", 0.8333, 0.1667, 0.3729], ["C", 0.1667, 0.6667, 0.3594], ["C", 0.3333, 0.0, 0.3594], ["C", 0.1667, 0.1667, 0.3594], ["C", 0.3333, 0.5, 0.3594], ["C", 0.5, 0.8333, 0.3594], ["C", 0.5, 0.3333, 0.3594], ["C", 0.6667, 0.6667, 0.3594], ["C", 0.8333, 0.0, 0.3594], ["C", 0.6667, 0.1667, 0.3594], ["C", 0.8333, 0.5, 0.3594], ["C", 0.0, 0.8333, 0.3594], ["C", 0.0, 0.3333, 0.3594], ["H", 0.1667, 0.6667, 0.3363], ["H", 0.3333, 0.0, 0.3363], ["H", 0.1667, 0.1667, 0.3363], ["H", 0.3333, 0.5, 0.3363], ["H", 0.5, 0.8333, 0.3363], ["H", 0.5, 0.3333, 0.3363], ["H", 0.6667, 0.6667, 0.3363], ["H", 0.8333, 0.0, 0.3363], ["H", 0.6667, 0.1667, 0.3363], ["H", 0.8333, 0.5, 0.3363], ["H", 0.0, 0.8333, 0.3363], ["H", 0.0, 0.3333, 0.3363], ["Si", 0.0029, 0.5037, 0.0012], ["Si", 0.1704, 0.842, 0.9978], ["Si", 0.9998, 0.0023, 0.0011], ["Si", 0.169, 0.3366, 0.0006], ["Si", 0.3337, 0.6716, 0.9993], ["Si", 0.3319, 0.171, 0.9998], ["Si", 0.5018, 0.5076, 0.0017], ["Si", 0.6673, 0.839, 0.9992], ["Si", 0.4953, 0.0066, 0.9974], ["Si", 0.6685, 0.3383, 0.0], ["Si", 0.8369, 0.6741, 0.0031], ["Si", 0.8393, 0.1761, 0.998], ["C", 0.1685, 0.6733, 0.0125], ["C", 0.3339, 0.0063, 0.0133], ["C", 0.1676, 0.1702, 0.0139], ["C", 0.3332, 0.5042, 0.014], ["C", 0.5005, 0.8405, 0.0122], ["C", 0.5005, 0.3371, 0.0127], ["C", 0.6684, 0.6738, 0.0145], ["C", 0.8332, 0.0056, 0.0125], ["C", 0.6679, 0.1698, 0.0116], ["C", 0.8345, 0.5029, 0.0146], ["C", 0.0046, 0.8392, 0.0143], ["C", 0.003, 0.3373, 0.0138], ["Si", 0.1673, 0.6684, 0.0537], ["Si", 0.3334, 0.0008, 0.0538], ["Si", 0.1671, 0.1671, 0.0544], ["Si", 0.3329, 0.5008, 0.0544], ["Si", 0.5001, 0.8351, 0.0534], ["Si", 0.4999, 0.3335, 0.0541], ["Si", 0.6668, 0.6683, 0.0547], ["Si", 0.8327, 0.001, 0.0538], ["Si", 0.6667, 0.1666, 0.0533], ["Si", 0.8334, 0.5, 0.0547], ["Si", 0.0016, 0.8346, 0.0545], ["Si", 0.0003, 0.3336, 0.0543], ["C", 0.1667, 0.5, 0.0676], ["C", 0.3333, 0.8333, 0.0676], ["C", 0.1667, 1.0, 0.0676], ["C", 0.3333, 0.3333, 0.0676], ["C", 0.5, 0.6667, 0.0676], ["C", 0.5, 0.1667, 0.0676], ["C", 0.6667, 0.5, 0.0676], ["C", 0.8333, 0.8333, 0.0676], ["C", 0.6667, 1.0, 0.0676], ["C", 0.8333, 0.3333, 0.0676], ["C", 0.0, 0.6667, 0.0676], ["C", 0.0, 0.1667, 0.0676], ["Si", 0.1667, 0.5, 0.1083], ["Si", 0.3333, 0.8333, 0.1083], ["Si", 0.1667, 1.0, 0.1083], ["Si", 0.3333, 0.3333, 0.1083], ["Si", 0.5, 0.6667, 0.1083], ["Si", 0.5, 0.1667, 0.1083], ["Si", 0.6667, 0.5, 0.1083], ["Si", 0.8333, 0.8333, 0.1083], ["Si", 0.6667, 1.0, 0.1083], ["Si", 0.8333, 0.3333, 0.1083], ["Si", 0.0, 0.6667, 0.1083], ["Si", 0.0, 0.1667, 0.1083], ["C", 0.1667, 0.6667, 0.1219], ["C", 0.3333, 0.0, 0.1219], ["C", 0.1667, 0.1667, 0.1219], ["C", 0.3333, 0.5, 0.1219], ["C", 0.5, 0.8333, 0.1219], ["C", 0.5, 0.3333, 0.1219], ["C", 0.6667, 0.6667, 0.1219], ["C", 0.8333, 0.0, 0.1219], ["C", 0.6667, 0.1667, 0.1219], ["C", 0.8333, 0.5, 0.1219], ["C", 0.0, 0.8333, 0.1219], ["C", 0.0, 0.3333, 0.1219], ["Si", 0.1667, 0.6667, 0.1625], ["Si", 0.3333, 0.0, 0.1625], ["Si", 0.1667, 0.1667, 0.1625], ["Si", 0.3333, 0.5, 0.1625], ["Si", 0.5, 0.8333, 0.1625], ["Si", 0.5, 0.3333, 0.1625], ["Si", 0.6667, 0.6667, 0.1625], ["Si", 0.8333, 0.0, 0.1625], ["Si", 0.6667, 0.1667, 0.1625], ["Si", 0.8333, 0.5, 0.1625], ["Si", 0.0, 0.8333, 0.1625], ["Si", 0.0, 0.3333, 0.1625], ["C", 1.0, 0.5, 0.176], ["C", 0.1667, 0.8333, 0.176], ["C", 0.0, 0.0, 0.176], ["C", 0.1667, 0.3333, 0.176], ["C", 0.3333, 0.6667, 0.176], ["C", 0.3333, 0.1667, 0.176], ["C", 0.5, 0.5, 0.176], ["C", 0.6667, 0.8333, 0.176], ["C", 0.5, 1.0, 0.176], ["C", 0.6667, 0.3333, 0.176], ["C", 0.8333, 0.6667, 0.176], ["C", 0.8333, 0.1667, 0.176], ["Si", 1.0, 0.5, 0.2167], ["Si", 0.1667, 0.8333, 0.2167], ["Si", 0.0, 0.0, 0.2167], ["Si", 0.1667, 0.3333, 0.2167], ["Si", 0.3333, 0.6667, 0.2167], ["Si", 0.3333, 0.1667, 0.2167], ["Si", 0.5, 0.5, 0.2167], ["Si", 0.6667, 0.8333, 0.2167], ["Si", 0.5, 1.0, 0.2167], ["Si", 0.6667, 0.3333, 0.2167], ["Si", 0.8333, 0.6667, 0.2167], ["Si", 0.8333, 0.1667, 0.2167], ["C", 0.1667, 0.6667, 0.2303], ["C", 0.3333, 0.0, 0.2303], ["C", 0.1667, 0.1667, 0.2303], ["C", 0.3333, 0.5, 0.2303], ["C", 0.5, 0.8333, 0.2303], ["C", 0.5, 0.3333, 0.2303], ["C", 0.6667, 0.6667, 0.2303], ["C", 0.8333, 0.0, 0.2303], ["C", 0.6667, 0.1667, 0.2303], ["C", 0.8333, 0.5, 0.2303], ["C", 0.0, 0.8333, 0.2303], ["C", 0.0, 0.3333, 0.2303], ["H", 0.1667, 0.6667, 0.2533], ["H", 0.3333, 0.0, 0.2533], ["H", 0.1667, 0.1667, 0.2533], ["H", 0.3333, 0.5, 0.2533], ["H", 0.5, 0.8333, 0.2533], ["H", 0.5, 0.3333, 0.2533], ["H", 0.6667, 0.6667, 0.2533], ["H", 0.8333, 0.0, 0.2533], ["H", 0.6667, 0.1667, 0.2533], ["H", 0.8333, 0.5, 0.2533], ["H", 0.0, 0.8333, 0.2533], ["H", 0.0, 0.3333, 0.2533], ["Al", 0.4826, 0.832, 0.7166], ["Al", 0.5625, 0.0972, 0.8191], ["Al", 0.5132, 0.2249, 0.8777], ["O", 0.3187, 0.1714, 0.9632], ["O", 0.0003, 0.002, 0.9662], ["Al", 0.5368, 0.6252, 0.6973], ["Sr", 0.1767, 0.3568, 0.7953], ["O", 0.859, 0.1984, 0.9627], ["Al", 0.8228, 0.4423, 0.7869], ["O", 0.0012, 0.5743, 0.8704], ["O", 0.8442, 0.2232, 0.7343], ["O", 0.634, 0.915, 0.8924], ["O", 0.8976, 0.8533, 0.7887], ["O", 0.6381, 0.8371, 0.7034], ["Sr", 0.1649, 0.2046, 0.8747], ["O", 0.8461, 0.672, 0.9683], ["O", 0.9321, 0.5075, 0.7058], ["O", 0.268, 0.0595, 0.7319], ["O", 0.7739, 0.0235, 0.7798], ["O", 0.6772, 0.273, 0.6857], ["O", 0.4772, 0.0211, 0.9622], ["Sr", 0.864, 0.8268, 0.9274], ["O", 0.8452, 0.5063, 0.8215], ["O", 0.9324, 0.3504, 0.7884], ["O", 0.863, 0.1871, 0.626], ["O", 0.3954, 0.4614, 0.6795], ["O", 0.3086, 0.1534, 0.6222], ["Sr", 0.6646, 0.0513, 0.6604], ["O", 0.1753, 0.0306, 0.9193], ["Sr", 0.5124, 0.8046, 0.7918], ["O", 0.1305, 0.4019, 0.8553], ["Al", 0.8247, 0.8145, 0.6465], ["Al", 0.2494, 0.4698, 0.6994], ["O", 0.9456, 0.8892, 0.679], ["Sr", 0.463, 0.2581, 0.6627], ["O", 0.4393, 0.9425, 0.6956], ["Al", 0.0231, 0.3175, 0.9408], ["Al", 0.3219, 0.9327, 0.724], ["O", 0.4399, 0.3394, 0.8793], ["Al", 0.4963, 0.6714, 0.9499], ["O", 0.7882, 0.6224, 0.8666], ["Al", 0.4878, 0.7313, 0.8859], ["O", 0.4417, 0.0926, 0.9067], ["O", 0.1307, 0.148, 0.7031], ["Al", 0.8048, 0.8261, 0.7062], ["O", 0.0382, 0.4322, 0.9128], ["Al", 0.988, 0.9462, 0.8256], ["O", 0.1695, 0.4705, 0.6669], ["O", 0.9268, 0.2446, 0.6823], ["O", 0.1359, 0.8073, 0.7129], ["Al", 0.8467, 0.5185, 0.9544], ["O", 0.5025, 0.5246, 0.9669], ["O", 0.1542, 0.8367, 0.623], ["Al", 0.9812, 0.6555, 0.7271], ["Al", 0.8225, 0.5034, 0.8878], ["Al", 0.5104, 0.4909, 0.7649], ["O", 0.8863, 0.9927, 0.7275], ["Al", 0.9331, 0.6518, 0.8443], ["O", 0.4436, 0.5488, 0.7938], ["Al", 0.3242, 0.4843, 0.6427], ["O", 0.6825, 0.3582, 0.9645], ["O", 0.3422, 0.6447, 0.6254], ["O", 0.6523, 0.3297, 0.6259], ["O", 0.6584, 0.8257, 0.9634], ["O", 0.6809, 0.0579, 0.8377], ["Al", 0.7013, 0.9261, 0.8566], ["Al", 0.1211, 0.9771, 0.6983], ["Al", 0.1362, 0.5237, 0.8822], ["O", 0.1641, 0.3349, 0.6243], ["O", 0.3055, 0.6895, 0.8829], ["Al", 0.7962, 0.1918, 0.7712], ["O", 0.4799, 0.1642, 0.8422], ["Sr", 0.8138, 0.5097, 0.658], ["O", 0.055, 0.8289, 0.8354], ["O", 0.2393, 0.0088, 0.6703], ["O", 0.9946, 0.4798, 0.6271], ["Al", 0.9861, 0.1852, 0.7141], ["O", 0.0909, 0.1338, 0.7653], ["O", 0.4044, 0.9371, 0.8105], ["O", 0.5597, 0.7419, 0.8499], ["O", 0.9488, 0.6053, 0.7649], ["O", 0.0388, 0.183, 0.9201], ["O", 0.4701, 0.4762, 0.6253], ["Sr", 0.6658, 0.1046, 0.9255], ["O", 0.5107, 0.6348, 0.9141], ["Sr", 0.8808, 0.3087, 0.8433], ["O", 0.5544, 0.5896, 0.7334], ["Al", 0.1366, 0.1352, 0.9444], ["O", 0.1861, 0.864, 0.9631], ["Al", 0.2258, 0.2113, 0.7372], ["O", 0.8767, 0.9591, 0.8513], ["O", 0.8385, 0.686, 0.6248], ["Al", 0.0146, 0.336, 0.6455], ["Sr", 0.5653, 0.5176, 0.8386], ["O", 0.7057, 0.3162, 0.8837], ["O", 0.9889, 0.493, 0.9659], ["O", 0.1612, 0.3193, 0.9649], ["O", 0.3461, 0.6703, 0.9643], ["Al", 0.3146, 0.0159, 0.9406], ["Al", 0.8379, 0.6881, 0.7688], ["O", 0.6615, 0.2241, 0.7892], ["Sr", 0.5183, 0.3952, 0.9287], ["O", 0.1589, 0.3542, 0.7284], ["Al", 0.8323, 0.3182, 0.7041], ["O", 0.7041, 0.6775, 0.6778], ["O", 0.9983, 0.9807, 0.6252], ["Sr", 0.2907, 0.8912, 0.8602], ["O", 0.6858, 0.5198, 0.7787], ["O", 0.6962, 0.8483, 0.6281], ["O", 0.8052, 0.5554, 0.9211], ["O", 0.4119, 0.8693, 0.7479], ["O", 0.8638, 0.735, 0.7318], ["O", 0.4774, 0.9814, 0.6266], ["Al", 0.9105, 0.9975, 0.7651], ["O", 0.1407, 0.1181, 0.8229], ["Al", 0.1659, 0.9958, 0.6367], ["Sr", 0.2969, 0.0826, 0.7897], ["Sr", 0.2716, 0.7724, 0.659], ["O", 0.3742, 0.3109, 0.7604], ["O", 0.3693, 0.6544, 0.7049]]}, "structure_after_r2scan": {"lattice_angstrom": [[9.228, 5.328, 0.0], [-9.228, 5.328, 0.0], [0.0, 0.0, 46.476]], "sites_fractional": [["Si", 0.9975, 0.4937, 0.591], ["Si", 0.1629, 0.8285, 0.5877], ["Si", 0.9956, 0.994, 0.5886], ["Si", 0.1639, 0.3281, 0.5877], ["Si", 0.3356, 0.6602, 0.5901], ["Si", 0.3296, 0.1625, 0.5875], ["Si", 0.4946, 0.4918, 0.59], ["Si", 0.6682, 0.8316, 0.5919], ["Si", 0.4932, 0.993, 0.5915], ["Si", 0.6609, 0.3272, 0.5911], ["Si", 0.8317, 0.6649, 0.5892], ["Si", 0.8356, 0.1669, 0.5904], ["C", 0.1663, 0.6615, 0.5774], ["C", 0.331, 0.9957, 0.5754], ["C", 0.1618, 0.1616, 0.5753], ["C", 0.3311, 0.4947, 0.5753], ["C", 0.5005, 0.8296, 0.5776], ["C", 0.4976, 0.3289, 0.5758], ["C", 0.663, 0.6628, 0.5772], ["C", 0.8314, 0.9978, 0.5768], ["C", 0.6645, 0.1617, 0.5778], ["C", 0.8318, 0.4966, 0.5775], ["C", 0.9969, 0.8294, 0.5748], ["C", 0.9989, 0.3313, 0.5757], ["Si", 0.1666, 0.6653, 0.5359], ["Si", 0.3335, 0.9994, 0.5353], ["Si", 0.1653, 0.1656, 0.535], ["Si", 0.3331, 0.4993, 0.5352], ["Si", 0.5006, 0.8328, 0.5363], ["Si", 0.4999, 0.3327, 0.5355], ["Si", 0.6654, 0.6659, 0.5361], ["Si", 0.8326, 0.9995, 0.5358], ["Si", 0.666, 0.1654, 0.5365], ["Si", 0.8331, 0.4992, 0.5362], ["Si", 0.9993, 0.8327, 0.5349], ["Si", 0.9995, 0.3332, 0.5353], ["C", 0.1667, 0.5, 0.522], ["C", 0.3333, 0.8333, 0.522], ["C", 0.1667, 1.0, 0.522], ["C", 0.3333, 0.3333, 0.522], ["C", 0.5, 0.6667, 0.522], ["C", 0.5, 0.1667, 0.522], ["C", 0.6667, 0.5, 0.522], ["C", 0.8333, 0.8333, 0.522], ["C", 0.6667, 1.0, 0.522], ["C", 0.8333, 0.3333, 0.522], ["C", 0.0, 0.6667, 0.522], ["C", 0.0, 0.1667, 0.522], ["Si", 0.1667, 0.5, 0.4813], ["Si", 0.3333, 0.8333, 0.4813], ["Si", 0.1667, 1.0, 0.4813], ["Si", 0.3333, 0.3333, 0.4813], ["Si", 0.5, 0.6667, 0.4813], ["Si", 0.5, 0.1667, 0.4813], ["Si", 0.6667, 0.5, 0.4813], ["Si", 0.8333, 0.8333, 0.4813], ["Si", 0.6667, 1.0, 0.4813], ["Si", 0.8333, 0.3333, 0.4813], ["Si", 0.0, 0.6667, 0.4813], ["Si", 0.0, 0.1667, 0.4813], ["C", 0.1667, 0.6667, 0.4677], ["C", 0.3333, 0.0, 0.4677], ["C", 0.1667, 0.1667, 0.4677], ["C", 0.3333, 0.5, 0.4677], ["C", 0.5, 0.8333, 0.4677], ["C", 0.5, 0.3333, 0.4677], ["C", 0.6667, 0.6667, 0.4677], ["C", 0.8333, 0.0, 0.4677], ["C", 0.6667, 0.1667, 0.4677], ["C", 0.8333, 0.5, 0.4677], ["C", 0.0, 0.8333, 0.4677], ["C", 0.0, 0.3333, 0.4677], ["Si", 0.1667, 0.6667, 0.4271], ["Si", 0.3333, 0.0, 0.4271], ["Si", 0.1667, 0.1667, 0.4271], ["Si", 0.3333, 0.5, 0.4271], ["Si", 0.5, 0.8333, 0.4271], ["Si", 0.5, 0.3333, 0.4271], ["Si", 0.6667, 0.6667, 0.4271], ["Si", 0.8333, 0.0, 0.4271], ["Si", 0.6667, 0.1667, 0.4271], ["Si", 0.8333, 0.5, 0.4271], ["Si", 0.0, 0.8333, 0.4271], ["Si", 0.0, 0.3333, 0.4271], ["C", 1.0, 0.5, 0.4137], ["C", 0.1667, 0.8333, 0.4137], ["C", 0.0, 0.0, 0.4137], ["C", 0.1667, 0.3333, 0.4137], ["C", 0.3333, 0.6667, 0.4137], ["C", 0.3333, 0.1667, 0.4137], ["C", 0.5, 0.5, 0.4137], ["C", 0.6667, 0.8333, 0.4137], ["C", 0.5, 1.0, 0.4137], ["C", 0.6667, 0.3333, 0.4137], ["C", 0.8333, 0.6667, 0.4137], ["C", 0.8333, 0.1667, 0.4137], ["Si", 1.0, 0.5, 0.3729], ["Si", 0.1667, 0.8333, 0.3729], ["Si", 0.0, 0.0, 0.3729], ["Si", 0.1667, 0.3333, 0.3729], ["Si", 0.3333, 0.6667, 0.3729], ["Si", 0.3333, 0.1667, 0.3729], ["Si", 0.5, 0.5, 0.3729], ["Si", 0.6667, 0.8333, 0.3729], ["Si", 0.5, 1.0, 0.3729], ["Si", 0.6667, 0.3333, 0.3729], ["Si", 0.8333, 0.6667, 0.3729], ["Si", 0.8333, 0.1667, 0.3729], ["C", 0.1667, 0.6667, 0.3594], ["C", 0.3333, 0.0, 0.3594], ["C", 0.1667, 0.1667, 0.3594], ["C", 0.3333, 0.5, 0.3594], ["C", 0.5, 0.8333, 0.3594], ["C", 0.5, 0.3333, 0.3594], ["C", 0.6667, 0.6667, 0.3594], ["C", 0.8333, 0.0, 0.3594], ["C", 0.6667, 0.1667, 0.3594], ["C", 0.8333, 0.5, 0.3594], ["C", 0.0, 0.8333, 0.3594], ["C", 0.0, 0.3333, 0.3594], ["H", 0.1667, 0.6667, 0.3363], ["H", 0.3333, 0.0, 0.3363], ["H", 0.1667, 0.1667, 0.3363], ["H", 0.3333, 0.5, 0.3363], ["H", 0.5, 0.8333, 0.3363], ["H", 0.5, 0.3333, 0.3363], ["H", 0.6667, 0.6667, 0.3363], ["H", 0.8333, 0.0, 0.3363], ["H", 0.6667, 0.1667, 0.3363], ["H", 0.8333, 0.5, 0.3363], ["H", 0.0, 0.8333, 0.3363], ["H", 0.0, 0.3333, 0.3363], ["Si", 0.0042, 0.5027, 0.0011], ["Si", 0.1708, 0.8403, 0.9979], ["Si", 0.9998, 0.0006, 0.0011], ["Si", 0.1693, 0.3349, 0.0007], ["Si", 0.3344, 0.6701, 0.999], ["Si", 0.3324, 0.1697, 0.0], ["Si", 0.5017, 0.506, 0.0015], ["Si", 0.6676, 0.8377, 0.9992], ["Si", 0.4957, 0.005, 0.9978], ["Si", 0.669, 0.3372, 0.9999], ["Si", 0.8369, 0.6727, 0.0028], ["Si", 0.84, 0.1749, 0.9981], ["C", 0.1693, 0.6719, 0.0124], ["C", 0.3341, 0.0051, 0.0134], ["C", 0.1675, 0.1686, 0.0139], ["C", 0.3334, 0.5027, 0.0138], ["C", 0.5008, 0.8392, 0.0122], ["C", 0.5009, 0.3362, 0.0126], ["C", 0.6687, 0.6723, 0.0142], ["C", 0.8336, 0.0044, 0.0124], ["C", 0.6686, 0.169, 0.0115], ["C", 0.8353, 0.5023, 0.0144], ["C", 0.0043, 0.8376, 0.0142], ["C", 0.0037, 0.3364, 0.0137], ["Si", 0.1674, 0.668, 0.0536], ["Si", 0.3332, 0.0006, 0.0539], ["Si", 0.167, 0.1667, 0.0544], ["Si", 0.3328, 0.5003, 0.0542], ["Si", 0.5001, 0.8347, 0.0534], ["Si", 0.4999, 0.3333, 0.054], ["Si", 0.6669, 0.668, 0.0545], ["Si", 0.8326, 0.0006, 0.0537], ["Si", 0.6669, 0.1664, 0.0533], ["Si", 0.8336, 0.4999, 0.0546], ["Si", 0.0016, 0.8342, 0.0544], ["Si", 0.0005, 0.3335, 0.0542], ["C", 0.1667, 0.5, 0.0676], ["C", 0.3333, 0.8333, 0.0676], ["C", 0.1667, 1.0, 0.0676], ["C", 0.3333, 0.3333, 0.0676], ["C", 0.5, 0.6667, 0.0676], ["C", 0.5, 0.1667, 0.0676], ["C", 0.6667, 0.5, 0.0676], ["C", 0.8333, 0.8333, 0.0676], ["C", 0.6667, 1.0, 0.0676], ["C", 0.8333, 0.3333, 0.0676], ["C", 0.0, 0.6667, 0.0676], ["C", 0.0, 0.1667, 0.0676], ["Si", 0.1667, 0.5, 0.1083], ["Si", 0.3333, 0.8333, 0.1083], ["Si", 0.1667, 1.0, 0.1083], ["Si", 0.3333, 0.3333, 0.1083], ["Si", 0.5, 0.6667, 0.1083], ["Si", 0.5, 0.1667, 0.1083], ["Si", 0.6667, 0.5, 0.1083], ["Si", 0.8333, 0.8333, 0.1083], ["Si", 0.6667, 1.0, 0.1083], ["Si", 0.8333, 0.3333, 0.1083], ["Si", 0.0, 0.6667, 0.1083], ["Si", 0.0, 0.1667, 0.1083], ["C", 0.1667, 0.6667, 0.1219], ["C", 0.3333, 0.0, 0.1219], ["C", 0.1667, 0.1667, 0.1219], ["C", 0.3333, 0.5, 0.1219], ["C", 0.5, 0.8333, 0.1219], ["C", 0.5, 0.3333, 0.1219], ["C", 0.6667, 0.6667, 0.1219], ["C", 0.8333, 0.0, 0.1219], ["C", 0.6667, 0.1667, 0.1219], ["C", 0.8333, 0.5, 0.1219], ["C", 0.0, 0.8333, 0.1219], ["C", 0.0, 0.3333, 0.1219], ["Si", 0.1667, 0.6667, 0.1625], ["Si", 0.3333, 0.0, 0.1625], ["Si", 0.1667, 0.1667, 0.1625], ["Si", 0.3333, 0.5, 0.1625], ["Si", 0.5, 0.8333, 0.1625], ["Si", 0.5, 0.3333, 0.1625], ["Si", 0.6667, 0.6667, 0.1625], ["Si", 0.8333, 0.0, 0.1625], ["Si", 0.6667, 0.1667, 0.1625], ["Si", 0.8333, 0.5, 0.1625], ["Si", 0.0, 0.8333, 0.1625], ["Si", 0.0, 0.3333, 0.1625], ["C", 1.0, 0.5, 0.176], ["C", 0.1667, 0.8333, 0.176], ["C", 0.0, 0.0, 0.176], ["C", 0.1667, 0.3333, 0.176], ["C", 0.3333, 0.6667, 0.176], ["C", 0.3333, 0.1667, 0.176], ["C", 0.5, 0.5, 0.176], ["C", 0.6667, 0.8333, 0.176], ["C", 0.5, 1.0, 0.176], ["C", 0.6667, 0.3333, 0.176], ["C", 0.8333, 0.6667, 0.176], ["C", 0.8333, 0.1667, 0.176], ["Si", 1.0, 0.5, 0.2167], ["Si", 0.1667, 0.8333, 0.2167], ["Si", 0.0, 0.0, 0.2167], ["Si", 0.1667, 0.3333, 0.2167], ["Si", 0.3333, 0.6667, 0.2167], ["Si", 0.3333, 0.1667, 0.2167], ["Si", 0.5, 0.5, 0.2167], ["Si", 0.6667, 0.8333, 0.2167], ["Si", 0.5, 1.0, 0.2167], ["Si", 0.6667, 0.3333, 0.2167], ["Si", 0.8333, 0.6667, 0.2167], ["Si", 0.8333, 0.1667, 0.2167], ["C", 0.1667, 0.6667, 0.2303], ["C", 0.3333, 0.0, 0.2303], ["C", 0.1667, 0.1667, 0.2303], ["C", 0.3333, 0.5, 0.2303], ["C", 0.5, 0.8333, 0.2303], ["C", 0.5, 0.3333, 0.2303], ["C", 0.6667, 0.6667, 0.2303], ["C", 0.8333, 0.0, 0.2303], ["C", 0.6667, 0.1667, 0.2303], ["C", 0.8333, 0.5, 0.2303], ["C", 0.0, 0.8333, 0.2303], ["C", 0.0, 0.3333, 0.2303], ["H", 0.1667, 0.6667, 0.2533], ["H", 0.3333, 0.0, 0.2533], ["H", 0.1667, 0.1667, 0.2533], ["H", 0.3333, 0.5, 0.2533], ["H", 0.5, 0.8333, 0.2533], ["H", 0.5, 0.3333, 0.2533], ["H", 0.6667, 0.6667, 0.2533], ["H", 0.8333, 0.0, 0.2533], ["H", 0.6667, 0.1667, 0.2533], ["H", 0.8333, 0.5, 0.2533], ["H", 0.0, 0.8333, 0.2533], ["H", 0.0, 0.3333, 0.2533], ["Al", 0.4795, 0.8215, 0.7158], ["Al", 0.5658, 0.0902, 0.8185], ["Al", 0.5189, 0.2175, 0.8783], ["O", 0.3199, 0.1693, 0.9632], ["O", 0.0016, 0.9999, 0.9661], ["Al", 0.5344, 0.6132, 0.6974], ["Sr", 0.179, 0.3435, 0.7961], ["O", 0.8602, 0.1958, 0.9625], ["Al", 0.8217, 0.4287, 0.7868], ["O", 0.0066, 0.5663, 0.8697], ["O", 0.8451, 0.2149, 0.7337], ["O", 0.6361, 0.9119, 0.8908], ["O", 0.8973, 0.8413, 0.7877], ["O", 0.6354, 0.8249, 0.7036], ["Sr", 0.1684, 0.1929, 0.8747], ["O", 0.8462, 0.669, 0.9679], ["O", 0.9315, 0.4983, 0.7045], ["O", 0.2656, 0.0491, 0.7317], ["O", 0.7698, 0.0095, 0.7783], ["O", 0.6759, 0.2626, 0.6852], ["O", 0.4778, 0.0181, 0.9625], ["Sr", 0.8701, 0.8255, 0.928], ["O", 0.8483, 0.4937, 0.8212], ["O", 0.9323, 0.3367, 0.7886], ["O", 0.8618, 0.184, 0.6256], ["O", 0.3924, 0.4511, 0.6789], ["O", 0.3052, 0.1487, 0.6223], ["Sr", 0.6609, 0.0424, 0.6593], ["O", 0.1774, 0.0275, 0.9196], ["Sr", 0.5089, 0.793, 0.7906], ["O", 0.1361, 0.3935, 0.8556], ["Al", 0.8208, 0.8072, 0.646], ["Al", 0.2469, 0.4594, 0.6991], ["O", 0.9422, 0.8793, 0.6783], ["Sr", 0.462, 0.248, 0.6625], ["O", 0.4342, 0.9289, 0.6943], ["Al", 0.0247, 0.3136, 0.9409], ["Al", 0.319, 0.9228, 0.7227], ["O", 0.4453, 0.3321, 0.8794], ["Al", 0.4975, 0.6694, 0.9498], ["O", 0.792, 0.6116, 0.866], ["Al", 0.4923, 0.7273, 0.8853], ["O", 0.443, 0.0849, 0.9072], ["O", 0.129, 0.138, 0.7028], ["Al", 0.8014, 0.8146, 0.7056], ["O", 0.0421, 0.4278, 0.9126], ["Al", 0.9909, 0.9352, 0.8248], ["O", 0.1681, 0.4644, 0.6667], ["O", 0.9269, 0.2361, 0.6816], ["O", 0.1312, 0.7973, 0.7121], ["Al", 0.8493, 0.5164, 0.9543], ["O", 0.5025, 0.5226, 0.9665], ["O", 0.1522, 0.8336, 0.6229], ["Al", 0.978, 0.6434, 0.7265], ["Al", 0.8296, 0.4971, 0.8878], ["Al", 0.5087, 0.4776, 0.765], ["O", 0.8851, 0.9819, 0.7265], ["Al", 0.9357, 0.6407, 0.8435], ["O", 0.4428, 0.5377, 0.7937], ["Al", 0.3233, 0.479, 0.6423], ["O", 0.6841, 0.3575, 0.9643], ["O", 0.3415, 0.6408, 0.6253], ["O", 0.6501, 0.326, 0.6257], ["O", 0.6589, 0.8251, 0.9631], ["O", 0.6866, 0.05, 0.8358], ["Al", 0.7042, 0.9183, 0.8553], ["Al", 0.1164, 0.9665, 0.6981], ["Al", 0.1414, 0.5173, 0.882], ["O", 0.163, 0.3312, 0.6239], ["O", 0.3095, 0.6836, 0.8822], ["Al", 0.7971, 0.1807, 0.7708], ["O", 0.4873, 0.1552, 0.843], ["Sr", 0.8123, 0.5029, 0.6574], ["O", 0.0574, 0.8173, 0.8342], ["O", 0.2361, 0.0001, 0.6703], ["O", 0.995, 0.4768, 0.6269], ["Al", 0.9843, 0.1752, 0.7136], ["O", 0.0862, 0.1229, 0.7648], ["O", 0.407, 0.9305, 0.8099], ["O", 0.5621, 0.7341, 0.8493], ["O", 0.9427, 0.5896, 0.7639], ["O", 0.041, 0.179, 0.92], ["O", 0.469, 0.4735, 0.6248], ["Sr", 0.6648, 0.0904, 0.9266], ["O", 0.5157, 0.6341, 0.914], ["Sr", 0.8849, 0.2988, 0.8438], ["O", 0.5541, 0.5746, 0.7332], ["Al", 0.1392, 0.1332, 0.9447], ["O", 0.1874, 0.8608, 0.9632], ["Al", 0.2223, 0.2015, 0.7371], ["O", 0.8788, 0.9492, 0.8502], ["O", 0.8368, 0.6808, 0.6244], ["Al", 0.0135, 0.3307, 0.645], ["Sr", 0.5676, 0.5096, 0.8386], ["O", 0.7117, 0.3089, 0.8843], ["O", 0.9914, 0.4916, 0.9658], ["O", 0.1621, 0.3163, 0.9649], ["O", 0.3473, 0.6682, 0.9641], ["Al", 0.3169, 0.013, 0.9412], ["Al", 0.8329, 0.6735, 0.7681], ["O", 0.662, 0.2157, 0.7882], ["Sr", 0.5256, 0.3961, 0.9288], ["O", 0.1563, 0.3435, 0.7279], ["Al", 0.8315, 0.3086, 0.7035], ["O", 0.7, 0.6678, 0.677], ["O", 0.9962, 0.977, 0.625], ["Sr", 0.2951, 0.8846, 0.8592], ["O", 0.6828, 0.5062, 0.7791], ["O", 0.6941, 0.8436, 0.6277], ["O", 0.8117, 0.5529, 0.9207], ["O", 0.4068, 0.8586, 0.7468], ["O", 0.8604, 0.7225, 0.7311], ["O", 0.4754, 0.9781, 0.6262], ["Al", 0.9072, 0.9843, 0.7642], ["O", 0.1456, 0.1063, 0.8226], ["Al", 0.1629, 0.9915, 0.637], ["Sr", 0.2948, 0.0672, 0.7882], ["Sr", 0.2599, 0.7586, 0.6584], ["O", 0.3691, 0.2988, 0.7608], ["O", 0.3684, 0.6425, 0.705]]}, "definitions": "The barrier for holes is the channel's valence edge less the insulator's, and that for electrons is the insulator's conduction edge less the channel's. By our own rule, the glass's valence edge passes over one filled level for every 20 anions, which in oxides usually puts it 0.2 to 0.7 eV under the highest, and with nitrogen can put it further. Its conduction edge passes over up to as many empty levels that are spread over fewer than ten atoms.", "run_times": ["r²SCAN and HSE06 on the channel's crystal (8 atoms): 8 s on 16 vCPUs (Intel Xeon).", "melt, quench and vibrations of the glass with PET-MAD, 6 runs (115 atoms): 1,090 to 1,220 s each on 4 vCPUs (Intel Xeon).", "r²SCAN relaxation of the glass in the DFT code, 6 runs (115 atoms): 148 to 572 s each on 16 vCPUs (Intel Xeon).", "levels of the glass in the DFT code, once with HSE06 and twice with dielectric-dependent PBE0, 6 runs (115 atoms): 304 to 1,011 s each on 16 vCPUs (Intel Xeon).", "melt and quench of the insulator on the channel with PET-MAD, 10 runs (288 atoms): 1,109 to 3,029 s each on 16 vCPUs (AMD EPYC, Intel Xeon).", "r²SCAN relaxation of the stack in the DFT code, 10 runs (384 atoms): 246 to 637 s each on 16 vCPUs (Intel Xeon)."]}